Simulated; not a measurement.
{"formula": "Ca3Rh4Al12", "space_group": "P6_3/mmc", "property": "Bader charges", "method": {"name": "r²SCAN, with Bader's analysis of the density", "program": "our DFT code", "known_error": "In our tests on over 100 crystals, our DFT code's and VASP's mean charges of an element differed by 0.01 e in the median, and by about 0.3 e at most, in perchlorates, where our DFT code's match a calculation with all the electrons."}, "notes": ["Sites are numbered by element in the order of the structure's list, and are given only where an element's atoms differ by 0.05 e or more.", "A Bader charge is not an oxidation state: in a salt it's usually smaller, and in an alloy it also counts how the atoms share the space.", "Our own script averages the atoms' charges, and gives any maximum of the density on a bond between two like atoms of a non-metal or metalloid to those atoms.", "Electrons between the atoms, as in an electride, count as an atom's unless the density has a maximum there."], "structure": {"cell": {"a": 8.819, "c": 9.505}, "sites": [["Ca", "6h", 0.1938, 0.3876, 0.25], ["Rh", "2a", 0, 0, 0], ["Rh", "6g", 0.5, 0, 0], ["Al", "2b", 0, 0, 0.25], ["Al", "4f", "1/3", "2/3", -0.0023], ["Al", "6h", 0.5612, 0.1224, 0.25], ["Al", "12k", 0.1619, 0.3238, 0.5793]], "relaxed_in": "r²SCAN", "starting_structure": "a measured one from the Crystallography Open Database"}, "values": {"mean_charges_e": {"Ca": 1.3, "Rh": -4.23, "Al": 1.09}, "charges_of_unlike_sites_e": {"Rh1": -4.56, "Rh2": -4.13, "Al1": 1.14, "Al2": 1.31, "Al3": 0.77, "Al4": 1.16}, "mean_basin_volumes_Å3": {"Ca": 13.4, "Rh": 35.7, "Al": 11.4}}, "ground_state": {"method": "r²SCAN", "program": "our DFT code", "energy_above_hull_meV_per_atom": 0, "magnetic_order": "none"}, "run_times": {"this_property": ["Our DFT code, r²SCAN single point with Bader charges (38 atoms, 6×6×6 k-mesh): 42 s on 16 vCPUs (AMD EPYC)."]}}